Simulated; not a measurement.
{"formula": "Cu2InO4", "space_group": "I4_1/a", "property": "phonon spectrum", "method": {"name": "harmonic phonons by finite displacements in r²SCAN", "program": "The DFT code for the forces and phonopy 4.13 for the interpolation, with our own scripts for the force constants and sums", "known_error": "In our tests of r²SCAN on magnetic insulators, mostly with a U, the highest optical frequency at Γ, without any longitudinal shift, was typically 1% from the measured one and at worst 35% (17 crystals), and the entropy, which lacks the spins' part, up to 22% too low (4)."}, "notes": ["The force constants are from frozen waves at 6 distinct wavevectors, on a superlattice that is at least 10 Å across.", "Its magnetic state has less symmetry than its space group, as has any distortion that comes with it, which can split modes, and where it makes two kinds of one named point, the softer is listed.", "The LO–TO splitting is from Born charges and ε∞ found by perturbation theory with PBEsol+U, on the crystal as relaxed in PBEsol+U, with a U of 7 eV on Cu, so the longitudinal modes and the highest frequency are less sure than the rest.", "The optical frequencies at Γ are without the shift of the longitudinal modes.", "The sums over the modes are given whether or not the crystal survives to each temperature, and leave out anharmonicity, thermal expansion and the spins' part.", "An instability between the calculated wavevectors could be missed, as could a weak one to a uniform strain.", "The Debye temperature is that of a Debye spectrum with the same mean frequency, and can lie far from the usual one, which rests on the sound waves.", "The dispersion's lines are in the reciprocal axes of the conventional cell, and run from Γ up to the wave that doubles the primitive cell. A point with * is interpolated, which is least sure for the lowest branches, and can make a real mode imaginary. At ζ = 0 the longitudinal modes have their shift for that direction. The moments make some equivalent directions unlike. Each line is only one of those, and its indices don't say which.", "Wavevectors q are in the reciprocal axes of the conventional cell.", "The remaining notes are on the crystal's structure and ground state.", "r²SCAN can choose the wrong magnetic order, or give one to a crystal that really has none."], "caution": "The crystal's structure or ground state is in some doubt; see the notes after the results.", "structure": {"origin_choice": 2, "cell": {"a": 5.503, "c": 9.534}, "sites": [["Cu", "8c", 0, 0, 0], ["In", "4b", 0, 0.25, 0.625], ["O", "16f", 0.1556, 0.0484, 0.8257]], "relaxed_in": "r²SCAN", "starting_structure": "a calculated one, made by putting other elements into a structure from the Materials Project or the Crystallography Open Database and relaxing it with the learned potential PET-OMat"}, "values": {"has_imaginary_modes": false, "highest_frequency_cm-1": 673, "optical_frequencies_at_gamma_cm-1": [121, 142, 151, 160, 168, 172, 177, 183, 191, 194, 208, 216, 250, 262, 270, 303, 320, 326, 335, 376, 399, 419, 430, 452, 453, 466, 503, 505, 511, 511, 520, 538, 549, 565, 601, 614, 624, 642, 671], "highest_longitudinal_frequency_at_gamma_cm-1": 673, "frequencies_at_zone_boundary_cm-1": {"q = (0, 0, 1)": [72, 85, 103, 108, 123, 123, 149, 165, 171, 179, 181, 191, 196, 222, 226, 228, 233, 248, 323, 352, 359, 383, 386, 386, 406, 406, 426, 442, 460, 470, 495, 505, 517, 537, 559, 583, 598, 605, 608, 620, 654, 667], "q = (1/2, 0, 1/2)": [86, 95, 100, 120, 128, 141, 148, 164, 168, 176, 192, 198, 199, 201, 218, 233, 244, 289, 299, 319, 351, 365, 382, 387, 406, 422, 432, 447, 454, 473, 484, 503, 528, 539, 566, 570, 600, 610, 617, 621, 644, 667], "q = (1/2, 1/2, 0)": [100, 100, 121, 121, 130, 130, 147, 147, 175, 175, 192, 192, 198, 198, 229, 229, 266, 266, 319, 319, 347, 347, 388, 388, 406, 406, 431, 431, 459, 459, 510, 510, 546, 546, 567, 567, 588, 588, 622, 622, 652, 652]}, "dispersion_cm-1": {"(ζ, 0, 0)": {"ζ = 0": [0, 0, 0, 121, 142, 153, 160, 168, 172, 177, 183, 191, 197, 210, 216, 257, 270, 271, 303, 320, 326, 335, 381, 403, 419, 430, 452, 453, 467, 503, 505, 511, 520, 528, 538, 549, 565, 614, 621, 624, 650, 671], "ζ = 1/2*": [80, 83, 120, 120, 127, 140, 149, 161, 164, 172, 183, 192, 202, 214, 227, 230, 245, 277, 313, 323, 357, 358, 372, 390, 401, 428, 435, 443, 464, 473, 482, 493, 536, 542, 568, 569, 583, 599, 627, 634, 649, 660], "ζ = 1": [72, 85, 103, 108, 123, 123, 149, 165, 171, 179, 181, 191, 196, 222, 226, 228, 233, 248, 323, 352, 359, 383, 386, 386, 406, 406, 426, 442, 460, 470, 495, 505, 517, 537, 559, 583, 598, 605, 608, 620, 654, 667]}, "(ζ, ζ, 0)": {"ζ = 0": [0, 0, 0, 121, 142, 151, 160, 170, 172, 177, 183, 191, 200, 208, 216, 252, 270, 274, 303, 320, 326, 335, 376, 405, 419, 430, 452, 453, 478, 503, 505, 511, 520, 527, 538, 549, 565, 609, 614, 624, 656, 671], "ζ = 1/4*": [64, 70, 119, 121, 130, 131, 153, 157, 171, 176, 192, 195, 201, 207, 222, 234, 258, 287, 295, 335, 342, 364, 375, 388, 400, 422, 424, 445, 482, 494, 501, 508, 520, 530, 549, 562, 583, 596, 619, 635, 657, 660], "ζ = 1/2": [100, 100, 114, 114, 139, 139, 155, 155, 177, 177, 192, 192, 209, 209, 210, 210, 273, 273, 324, 324, 356, 356, 386, 386, 398, 398, 423, 423, 474, 474, 516, 516, 525, 525, 553, 553, 599, 599, 640, 640, 648, 648]}, "(0, 0, ζ)": {"ζ = 0": [0, 0, 0, 142, 142, 151, 160, 168, 172, 177, 185, 193, 194, 208, 216, 250, 262, 270, 305, 320, 326, 335, 376, 399, 423, 430, 453, 455, 466, 503, 507, 511, 520, 520, 538, 549, 565, 601, 614, 640, 642, 673], "ζ = 1/2*": [43, 52, 105, 133, 138, 143, 152, 154, 171, 175, 181, 191, 195, 198, 218, 235, 245, 286, 312, 322, 340, 358, 384, 406, 406, 417, 439, 452, 471, 488, 493, 496, 517, 545, 550, 557, 570, 607, 632, 637, 641, 663], "ζ = 1": [72, 85, 103, 108, 123, 123, 149, 165, 171, 179, 181, 191, 196, 222, 226, 228, 233, 248, 323, 352, 359, 383, 386, 386, 406, 406, 426, 442, 460, 470, 495, 505, 517, 537, 559, 583, 598, 605, 608, 620, 654, 667]}}, "density_of_states": {"bin_width_cm-1": 40, "percent_of_modes": [0, 2, 6, 10, 11, 9, 3, 4, 5, 7, 7, 5, 6, 7, 5, 7, 5]}, "mean_frequency_cm-1": 352, "mean_frequency_by_element_cm-1": {"Cu": 257, "In": 149, "O": 450}, "debye_temperature_of_the_mean_frequency_K": 675, "widest_gap_cm-1": 0, "zero_point_energy_meV_per_atom": 65.4, "vibrational_free_energy_meV_per_atom": {"50 K": 65, "100 K": 64, "200 K": 55, "298 K": 39, "600 K": -46, "1000 K": -215}, "vibrational_entropy_J_per_K_mol_atoms": {"50 K": 1.0, "100 K": 4.4, "200 K": 12.2, "298 K": 19.1, "600 K": 34.1, "1000 K": 46.3}, "isochoric_heat_capacity_J_per_K_mol_atoms": {"50 K": 2.6, "100 K": 7.6, "200 K": 15.2, "298 K": 19.2, "600 K": 23.2, "1000 K": 24.3}, "isochoric_specific_heat_at_298_K_J_per_g_K": 0.44, "mean_on_site_force_constant_N_per_m": {"Cu": 329, "In": 177, "O": 209}, "rms_displacement_along_one_axis_at_298_K_Å": {"Cu": 0.065, "In": 0.069, "O": 0.075}, "rms_displacement_along_one_axis_at_0_K_Å": {"Cu": 0.037, "In": 0.034, "O": 0.053}, "rms_displacement_by_axis_at_298_K_Å": {"Cu": {"c": 0.061, "perpendicular to c": 0.067}, "In": {"c": 0.075, "perpendicular to c": 0.066}, "O": {"c": 0.07, "perpendicular to c": 0.078}}}, "ground_state": {"method": "r²SCAN", "program": "dft", "energy_above_hull_meV_per_atom": 2, "magnetic_order": "antiferromagnetic"}, "notes_on_the_results": {"notes": ["The zone's boundary is listed only where a wave doubles the cell. The softest mode there has 42% of its kinetic energy on In, 33% on Cu and 25% on O, and moves the atoms mostly perpendicular to c.", "The spectrum has no gap wider than 6 cm⁻¹.", "The forces are those of its calculated antiferromagnetic order at 0 K.", "The remaining notes are on the crystal's structure and ground state.", "In its magnetic order, a distortion strains the crystal by up to 1.8% and shifts atoms by up to 0.04 Å, which is averaged out in the structure that is given.", "Without a U, the gap in r²SCAN of a compound with moments on an open d shell can be several times too narrow."]}, "run_times": {"this_property": ["r²SCAN single point, 110 runs (spin-polarised): from 39 s (14 atoms, 480 k-points) to 2.6 min (28 atoms, 240 k-points) on 16 vCPUs (AMD EPYC), summing to 3.2 h.", "PBEsol+U single point, 4 runs (14 atoms, spin-polarised): from 6 s (32 k-points, light settings) to 17 s (75 k-points) on 4 vCPUs (AMD EPYC), summing to 46 s.", "PBEsol+U single point (14 atoms, 256 k-points, spin-polarised): 20 s on 16 vCPUs (AMD EPYC).", "PBEsol+U search for the lowest filling of the orbitals, 2 runs (14 atoms, 16 k-points, spin-polarised, light settings): 8 to 11 s each on 4 vCPUs (AMD EPYC).", "PBEsol+U relaxation (14 atoms, 128 k-points, spin-polarised, 9 steps): 27 s on 16 vCPUs (AMD EPYC).", "PBEsol+U single point with band energies, 3 runs (14 atoms, 256 k-points, spin-polarised): from 16 s (bands at 89 k-points) to 30 s (bands at 445 k-points) on 16 vCPUs (AMD EPYC), summing to 64 s.", "PBEsol+U DFPT permittivity and Born charges with their ground state (14 atoms, 256 k-points, 1,760-point k-mesh for the field's response in a reduced basis, spin-polarised): 15 min on 32 vCPUs (Intel Xeon).", "phonopy, phonon spectrum and thermal properties from given force constants (14 atoms): 5 s on 4 vCPUs (AMD EPYC).", "phonopy, phonon density of states from given force constants (14 atoms): 3 s on 4 vCPUs (AMD EPYC).", "phonopy, phonon dispersion from given force constants (14 atoms): 1 s on 4 vCPUs (AMD EPYC).", "Together these used 59 vCPU-hours."]}}